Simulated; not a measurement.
{"formula": "LaCoIrGe2", "space_group": "I-4m2", "property": "magnetic moments under pressure", "method": {"name": "r²SCAN, from cells of slightly less and more volume with the shape and atoms relaxed, at 0 K", "program": "dft", "known_error": "In our tests of r²SCAN on three strongly magnetic metals, the net moment's fall with pressure was within 12% of the measured one in two of them, but three times too small in YFe₂, and in 29 crystals whose d ln m/d ln V was 1 or more, another meta-GGA found no magnetic order in half, and typically differed by a factor of two in the rest."}, "notes": ["The values leave out spin–orbit coupling.", "The remaining notes are on the crystal's structure and ground state.", "r²SCAN puts the magnetic metals Cr, Fe and Co too low in energy beside many of their compounds, so one that has been made can seem unstable, most of all where that element is among its competing phases."], "caution": "The crystal's structure or ground state is in some doubt; see the notes after the results.", "structure": {"cell": {"a": 4.219, "c": 10.268}, "sites": [["La", "2a", 0, 0, 0], ["Co", "2c", 0, 0.5, 0.25], ["Ir", "2d", 0, 0.5, 0.75], ["Ge", "4e", 0, 0, 0.3667]], "relaxed_in": "r²SCAN", "starting_structure": "a calculated one from the Alexandria database"}, "values": {"log_moment_slope_with_log_volume": 2.12, "hydrostatic_bulk_modulus_GPa": 116}, "ground_state": {"method": "r²SCAN", "program": "dft", "energy_above_hull_meV_per_atom": 26, "magnetic_order": "antiferromagnetic"}, "notes_on_the_results": {"notes": ["With 2% less and more volume (steps of 0.02 in ln V), and the shape and atoms relaxed, in the same magnetic order, the pressure changes by +2.45 and −2.19 GPa, which is a bulk modulus of 116 GPa. Each 1% of volume changes a by 0.31% and c by 0.38%.", "The integral of the spin density's size, which is 0.34 μB per atom, changes by −4.38% when squeezed and by +4.11% when stretched, so d ln m/d ln V is 2.12.", "The remaining notes are on the crystal's structure and ground state.", "Only some starts reach its moments, and DFT often gives such a metal moments that the real one lacks, so this one's may not be real."]}, "run_times": {"this_property": ["r²SCAN relaxation in a fixed cell, 6 runs (10 atoms, 576 k-points, spin-polarised): from 27 s (1 step) to 48 s (3 steps) on 16 vCPUs (AMD EPYC), summing to 3.6 min."]}}